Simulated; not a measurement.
{"fragment": "W(CH3)6", "formula": "WC6H18", "covered_by": "H*, 9 in the cell, or 7.2 a nm²", "face": "tetragonal WSi₂(112)", "about": "Part of a network of reactions for the thermal atomic layer deposition of WSi2 on itself. The slab was cut from the crystal at rev-vdW-DF2's lattice (a = 3.226, c = 7.858 Å), and is 8.4 Å thick, with its lowest 57% of atoms held and Si outermost. In rev-vdW-DF2 it had the lowest surface energy of 19 endings of 9 low-index faces that aren't polar, each in its smallest cell, at chemical potentials midway between those of the film's equilibria with its two neighbouring solids. In rev-vdW-DF2's tests of this slab with Cl, CO and an adatom, a finer k-mesh than the energies' moved an energy of adsorption by up to 0.005 eV (0.3%), a wider cell (where the site was the same) by 0.04 eV (2.4%), and more held layers by 0.09 eV (5.5%), where the percentages are of those energies' mean size. Its outer atoms shift off their symmetric places, in patterns that lie within 0.02 eV a cell of one another. The film is taken to be this form of the crystal, though it may grow in another, or be amorphous.", "method": "Plane-wave PAW DFT in our DFT code. rev-vdW-DF2 made the structures and vibrations, from starts that learned potentials proposed, and r²SCAN+rVV10, optB88-vdW and RPBE are single points on those structures. optB88-vdW is close kin to rev-vdW-DF2, so their agreement shows little. RPBE has no dispersion, so it binds large fragments too weakly, to the slab and to each other. A star marks what is adsorbed. Energies are electronic, with no zero-point energy unless they say so. PET-MAD ran with D3 dispersion. The slab is W24Si60, with its lowest 48 atoms held, in a cell of 1.24 nm² by 27.5 Å, with a dipole correction. Its k-mesh is 2×2 shifted for structures and 3×3 for energies, which are extrapolated from a Gaussian smearing of 0.2 eV. Each energy had a search for lower electronic states. rev-vdW-DF2's also tested for a magnet, and the other methods have spin only where it found one. In a bond or a structure the slab's atoms are marked (s) and the layer's (l), and z is from the slab's highest atom under the layer alone. Atoms count as bonded within 1.22 times the sum of their covalent radii plus 0.1 Å, and hollows of different stacking aren't told apart. Wavenumbers are with the slab held still, so by the reduced mass the stretch of a bond to one of its atoms is too low, by up to about half where that atom is much the lighter. The layer is held still too, so the stretch of a heavy atom's bond to one of its light atoms can be several times too low. The layer's copies are spectators, and whatever the equation names is added to them. Every structure has that same count, which stay whole on the slab but are arranged anew, and its energy is taken against the layer alone, as its own search arranged it, which needn't be the lowest way. What is added can squeeze the spectators into the rest of a small cell, which can cost more than on a wide face at this coverage. Only a metal atom that is added, bare or in a complex, may bond to spectators, and not if one of its ligands is their like. Any other bond to one counts as another species, and so as another step. Whether such a layer would form, or last at a process's temperature, isn't tested here.", "the_layer_alone_in_rev-vdW-DF2": {"copies_by_their_bonds": {"H to 1 Si": 6, "H to 1 W": 3}}, "known_errors": ["Against 9 binding energies of H, O and small molecules on Ru, Rh and Ir, derived from measurements, the mean absolute error was 0.33 eV (29% of the mean size) in rev-vdW-DF2, 0.49 (43%) in r²SCAN+rVV10, 0.33 (29%) in optB88-vdW and 0.29 (25%) in RPBE. In rev-vdW-DF2, all of them were too strong. RPBE's error is mostly that of NH₃ and two alkanes, which it binds too weakly or not at all. In rev-vdW-DF2, 7 differences between them of over 0.2 eV (0.61 on average) were 25% off, and 100% had the right sign. So rev-vdW-DF2 missed our pass mark (0.2 eV and 25%, with differences under 50% off and 85% right in sign). Trends between faces are barely tested. No measured case had a halogen, a precursor or a large ligand, or was on Mo or a compound.", "In all 26 whole reactions that were checked against tabulated enthalpies (of metal halides, carbonyls and RuO₄), all four methods put the way from the gaseous precursor to the film too far uphill, by a mean 1.6 to 1.9 eV a molecule (47% to 57% of the mean size). Their spread doesn't show this error, and how it's shared among the steps is unknown.", "That check is of clean faces. Among spectators only two values were checked, water's binding among O on Ru and CO's barrier to burning among O on Rh (with 0.44 of a layer, against the measured 0.5), and the mean absolute error was 0.18 eV (20% of the mean size) in rev-vdW-DF2, 0.33 (37%) in r²SCAN+rVV10, 0.18 (21%) in optB88-vdW and 0.27 (30%) in RPBE. These are too few for a pass.", "A lower arrangement may exist. A fragment that is no step's reactant has seldom had such a start.", "Of 161 random states and tops on covered faces, a search twice as long from another seed found one lower by over 0.1 eV for 29 (18%), by 1.12 eV at most, and only a higher one for 25. It found one for 1 of the 2 that had none.", "In 14 random cases with no spin in the narrower cells, VASP's r²SCAN+rVV10 gave the saddles' heights over their two ends within 0.008 eV of this program's on average (1.0% of their mean size), and 0.04 eV at worst."], "search": "The learned potential PET-MAD relaxed 56 starts, and then 32 changes to the lowest. The starts brought the free molecule down onto the layer or into a hole in it, or took its poses from the clean face, so a lower form may lie behind a barrier. Some were set aside, as it broke up (3 starts). Another learned potential relaxed the lowest again. DFT relaxed 6 of the proposed structures.", "reaction": "W(CH3)6(g) → W(CH3)6*", "its_energy_eV": {"covered": {"rev-vdW-DF2": -0.68, "r²SCAN+rVV10": -0.68, "optB88-vdW": -0.82, "RPBE": 0.64, "range": "1.46 eV, 207% of their mean size (0.14 eV without RPBE)", "signs": "differ, but only by RPBE's"}, "clean": {"rev-vdW-DF2": -0.59, "r²SCAN+rVV10": -0.6, "optB88-vdW": -0.73, "RPBE": 0.37}}, "rise_from_the_clean_face_eV": {"rev-vdW-DF2": -0.09, "r²SCAN+rVV10": -0.08, "optB88-vdW": -0.09, "RPBE": 0.27, "range": "0.36 eV, 272% of their mean size (0.01 eV without RPBE)", "signs": "differ, but only by RPBE's"}, "in_rev-vdW-DF2": {"bonded": "no bond to the slab; W to a spectator's H", "bonded_on_the_clean_face": "no bond to the slab", "bonds_to_the_slab_Å": "none, and the nearest contact is 2.78 Å", "own_bonds_Å": {"W1–C2": 2.15, "W1–C6": 2.15, "W1–C10": 2.23, "W1–C14": 2.17, "W1–C18": 2.15, "W1–C22": 2.23}, "bader_charge_e": -0.15, "bader_charges_e": {"W1": 1.99, "C2": -0.36, "C6": -0.37, "C10": -0.28, "C14": -0.28, "C18": -0.36, "C22": -0.28}, "work_function_eV": {"the_layer_alone": 4.82, "with_it": 5.06}, "wavenumbers_cm-1": "20 27 48 51 73 113 128 143 175 208 213 227 231 248 267 272 280 292 321 352 377 425 431 469 473 490 526 565 620 623 640 673 677 711 741 744 786 794 797 1151 1155 1164 1169 1176 1211 1355 1365 1369 1375 1383 1388 1390 1393 1401 1407 1421 1426 2878 2887 2891 2894 2917 2921 2955 2958 2962 2965 2990 2997 3011 3012 3016 3020 3024 3041", "to_the_nearest_spectators_Å": ["W1–H(l) 2.04", "H20–H(l) 2.49", "H3–H(l) 2.52"], "structure_Å": "W1 0.00 0.00 3.48; C2 -0.39 -2.03 2.90; H3 -0.95 -2.23 1.97; H4 -0.92 -2.52 3.74; H5 0.61 -2.49 2.82; C6 0.91 -0.80 5.26; H7 1.43 -0.03 5.86; H8 0.19 -1.31 5.92; H9 1.66 -1.53 4.92; C10 -0.14 2.09 2.74; H11 0.55 2.64 3.40; H12 0.22 2.22 1.70; H13 -1.13 2.56 2.82; C14 -1.02 1.09 5.06; H15 -1.78 1.80 4.75; H16 -0.24 1.62 5.64; H17 -1.48 0.34 5.74; C18 1.98 0.39 2.76; H19 2.53 0.94 3.55; H20 2.11 0.92 1.81; H21 2.45 -0.61 2.67; C22 -2.13 0.06 2.85; H23 -2.31 -0.42 1.87; H24 -2.64 -0.56 3.61; H25 -2.60 1.05 2.85; H(l) -0.04 -0.09 1.45; H(l) 3.14 3.16 1.48; H(l) -3.18 -3.29 1.50"}, "run_times": ["a search for a fragment's layers with the learned potential PET-MAD (113 atoms): 2,451 s on 16 vCPUs (AMD EPYC).", "anneals by molecular dynamics, and relaxations with a learned potential, and not DFT (93 atoms): 118 s on one shared H100.", "relaxations with a learned potential, and not DFT, 2 runs (93 to 118 atoms): 2 s each on one shared H100.", "rev-vdW-DF2 relaxation of a slab in our DFT code, 10 runs (93 to 118 atoms): 58 to 554 s each on 16 vCPUs (AMD EPYC, Intel Xeon).", "rev-vdW-DF2 single point on a slab in our DFT code, with a search for lower electronic states, 4 runs (93 to 118 atoms): 25 to 573 s each on 16 vCPUs (AMD EPYC, Intel Xeon).", "a search for a fragment's poses with the learned potential PET-MAD (109 atoms): 964 s on 16 vCPUs (AMD EPYC).", "a search for a fragment's poses among spectators with the learned potential PET-MAD (118 atoms): 436 s on 16 vCPUs (AMD EPYC).", "r²SCAN+rVV10 single point on a slab in our DFT code, with a search for lower electronic states, 2 runs (93 to 118 atoms): 112 to 492 s each on 16 vCPUs (AMD EPYC, Intel Xeon).", "optB88-vdW single point on a slab in our DFT code, with a search for lower electronic states, 2 runs (93 to 118 atoms): 31 to 213 s each on 16 vCPUs (AMD EPYC, Intel Xeon).", "RPBE single point on a slab in our DFT code, with a search for lower electronic states, 2 runs (93 to 118 atoms): 34 to 35 s each on 16 vCPUs (AMD EPYC).", "rev-vdW-DF2 force constants of an adsorbate by finite differences in our DFT code, 5 runs (118 atoms): 456 to 1,196 s each on 16 vCPUs (AMD EPYC, Intel Xeon)."]}